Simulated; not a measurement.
{"formula": "MnSnO3", "space_group": "R-3", "property": "phonon spectrum", "method": {"name": "harmonic phonons by finite displacements in r²SCAN+U", "program": "The DFT code for the forces and phonopy 4.13 for the interpolation, with our own scripts for the force constants and sums", "known_error": "In our tests of r²SCAN on magnetic insulators, mostly with a U, the highest optical frequency at Γ, without any longitudinal shift, was typically 1% from the measured one and at worst 35% (17 crystals), and the entropy, which lacks the spins' part, up to 22% too low (4)."}, "notes": ["The force constants are from frozen waves at 4 distinct wavevectors, on a superlattice that is at least 10 Å across.", "The LO–TO splitting is from Born charges and ε∞ found by perturbation theory with PBEsol+U, on the crystal as relaxed in PBEsol+U, with a U of 3.9 eV on Mn, so the longitudinal modes and the highest frequency are less sure than the rest.", "The optical frequencies at Γ are without the shift of the longitudinal modes.", "The sums over the modes are given whether or not the crystal survives to each temperature, and leave out anharmonicity, thermal expansion and the spins' part.", "An instability between the calculated wavevectors could be missed, as could a weak one to a uniform strain.", "The Debye temperature is that of a Debye spectrum with the same mean frequency, and can lie far from the usual one, which rests on the sound waves.", "The dispersion's lines are in the reciprocal axes of the conventional cell, and run from Γ up to the wave that doubles the primitive cell. A point with * is interpolated, which is least sure for the lowest branches, and can make a real mode imaginary. At ζ = 0 the longitudinal modes have their shift for that direction.", "Wavevectors q are in the reciprocal axes of the conventional cell.", "The values leave out spin–orbit coupling.", "The remaining notes are on the crystal's structure and ground state.", "In our tests on oxides of divalent Mn or Ni, the gap in r²SCAN with a U was mostly too narrow, by up to 1.8 eV.", "r²SCAN+U can choose the wrong magnetic order, or give one to a crystal that really has none."], "values": {"has_imaginary_modes": false, "highest_frequency_cm-1": 635, "optical_frequencies_at_gamma_cm-1": [139, 184, 184, 185, 185, 186, 201, 236, 236, 284, 284, 302, 302, 333, 354, 418, 418, 442, 442, 470, 508, 508, 534, 591, 598, 598, 616], "highest_longitudinal_frequency_at_gamma_cm-1": 624, "frequencies_at_zone_boundary_cm-1": {"q = (0, 0, 3/2)": [70, 70, 134, 134, 134, 135, 171, 217, 217, 233, 239, 239, 293, 293, 304, 304, 334, 373, 425, 425, 434, 434, 532, 532, 540, 579, 580, 580, 610, 635], "q = (1/2, 0, 1/2)": [90, 97, 103, 128, 140, 145, 188, 189, 203, 221, 228, 255, 276, 277, 304, 312, 326, 379, 431, 434, 451, 463, 482, 512, 530, 550, 607, 610, 620, 625], "q = (0, 1/2, 1)": [91, 102, 120, 135, 139, 158, 168, 172, 191, 203, 240, 248, 281, 304, 313, 315, 331, 349, 419, 446, 470, 475, 494, 522, 545, 560, 563, 610, 613, 626]}, "dispersion_cm-1": {"(ζ, 0, 0)": {"ζ = 0": [0, 0, 0, 139, 184, 185, 185, 186, 189, 201, 236, 236, 284, 284, 302, 333, 346, 354, 418, 418, 442, 470, 485, 508, 534, 591, 598, 598, 616, 624], "ζ = 3/4*": [73, 92, 121, 127, 145, 151, 173, 186, 199, 221, 245, 252, 285, 290, 301, 320, 327, 365, 424, 431, 450, 467, 508, 514, 546, 549, 588, 599, 615, 630], "ζ = 3/2": [91, 102, 120, 135, 139, 158, 168, 172, 191, 203, 240, 248, 281, 304, 313, 315, 331, 349, 419, 446, 470, 475, 494, 522, 545, 560, 563, 610, 613, 626]}, "(ζ, ζ, 0)": {"ζ = 0": [0, 0, 0, 139, 184, 185, 185, 186, 189, 201, 236, 236, 284, 284, 302, 333, 346, 354, 418, 418, 442, 470, 485, 508, 534, 591, 598, 598, 616, 624], "ζ = 1/3*": [98, 108, 113, 128, 132, 141, 166, 179, 195, 231, 238, 250, 284, 285, 302, 314, 326, 372, 420, 437, 464, 472, 498, 505, 531, 555, 592, 611, 617, 626], "ζ = 1/2": [91, 102, 120, 135, 139, 158, 168, 172, 191, 203, 240, 248, 281, 304, 313, 315, 331, 349, 419, 446, 470, 475, 494, 522, 545, 560, 563, 610, 613, 626]}, "(0, 0, ζ)": {"ζ = 0": [0, 0, 0, 139, 184, 184, 185, 185, 186, 236, 236, 263, 284, 284, 302, 302, 354, 357, 418, 418, 442, 442, 508, 508, 534, 576, 598, 598, 616, 618], "ζ = 3/4*": [48, 48, 94, 137, 151, 151, 176, 208, 208, 238, 238, 248, 287, 287, 304, 304, 342, 368, 419, 419, 442, 442, 517, 517, 537, 578, 591, 591, 610, 629], "ζ = 3/2": [70, 70, 134, 134, 134, 135, 171, 217, 217, 233, 239, 239, 293, 293, 304, 304, 334, 373, 425, 425, 434, 434, 532, 532, 540, 579, 580, 580, 610, 635]}}, "density_of_states": {"bin_width_cm-1": 40, "percent_of_modes": [0, 2, 7, 10, 10, 5, 8, 11, 5, 2, 6, 8, 6, 6, 5, 10]}, "mean_frequency_cm-1": 339, "mean_frequency_by_element_cm-1": {"Mn": 184, "Sn": 210, "O": 434}, "debye_temperature_of_the_mean_frequency_K": 651, "widest_gap_cm-1": 36, "branch_groups": [{"branches": 12, "range_cm-1": [0, 263], "kinetic_energy_percent": {"Mn": 45, "Sn": 37, "O": 18}}, {"branches": 6, "range_cm-1": [269, 379], "kinetic_energy_percent": {"O": 74, "Sn": 17}}, {"branches": 12, "range_cm-1": [415, 635], "kinetic_energy_percent": {"O": 95}}], "zero_point_energy_meV_per_atom": 63.1, "vibrational_free_energy_meV_per_atom": {"50 K": 63, "100 K": 62, "200 K": 53, "298 K": 36, "600 K": -52, "1000 K": -224}, "vibrational_entropy_J_per_K_mol_atoms": {"50 K": 1.1, "100 K": 4.6, "200 K": 12.7, "298 K": 19.7, "600 K": 34.9, "1000 K": 47.1}, "isochoric_heat_capacity_J_per_K_mol_atoms": {"50 K": 2.7, "100 K": 7.9, "200 K": 15.6, "298 K": 19.5, "600 K": 23.3, "1000 K": 24.3}, "isochoric_specific_heat_at_298_K_J_per_g_K": 0.441, "mean_on_site_force_constant_N_per_m": {"Mn": 126, "Sn": 421, "O": 196}, "rms_displacement_along_one_axis_at_298_K_Å": {"Mn": 0.08, "Sn": 0.063, "O": 0.078}, "rms_displacement_along_one_axis_at_0_K_Å": {"Mn": 0.044, "Sn": 0.031, "O": 0.054}, "rms_displacement_by_axis_at_298_K_Å": {"Mn": {"c": 0.083, "perpendicular to c": 0.079}, "Sn": {"c": 0.07, "perpendicular to c": 0.059}, "O": {"c": 0.084, "perpendicular to c": 0.076}}}, "structure": {"cell": {"a": 5.371, "c": 14.531}, "sites": [["Mn", "6c", 0, 0, 0.1376], ["Sn", "6c", 0, 0, 0.3486], ["O", "18f", 0.0172, 0.3089, 0.254]], "relaxed_in": "r²SCAN+U (U = 1.7 eV on Mn)", "starting_structure": "a measured one from the Crystallography Open Database"}, "ground_state": {"method": "r²SCAN+U", "program": "dft", "energy_above_hull_meV_per_atom": 1, "magnetic_order": "antiferromagnetic"}, "notes_on_the_results": {"notes": ["The zone's boundary is listed only where a wave doubles the cell. The softest mode there has 69% of its kinetic energy on Sn, 20% on O and 11% on Mn, and moves the atoms mostly perpendicular to c. Sn moves furthest.", "The forces are those of its calculated antiferromagnetic order at 0 K."]}, "run_times": {"this_property": ["r²SCAN+U single point (10 atoms, 6×6×6 k-mesh, spin-polarised): 32 s on 4 vCPUs (AMD EPYC).", "r²SCAN+U single point, 47 runs (spin-polarised): from 12 s (10 atoms, 6×6×6 k-mesh) to 55 s (20 atoms, 108 k-points) on 16 vCPUs (AMD EPYC), summing to 22 min.", "PBEsol+U single point, 2 runs (10 atoms, spin-polarised): 8 s (98 k-points) and 19 s (7×7×7 k-mesh) on 4 vCPUs (AMD EPYC).", "PBEsol+U relaxation (10 atoms, 98 k-points, spin-polarised, 5 steps): 12 s on 4 vCPUs (AMD EPYC).", "PBEsol+U single point with band energies (10 atoms, 7×7×7 k-mesh, bands at 89 k-points, spin-polarised): 13 s on 16 vCPUs (AMD EPYC).", "PBEsol+U single point with band energies, 2 runs (10 atoms, 7×7×7 k-mesh, spin-polarised): 22 s (bands at 19 k-points) and 23 s (bands at 28 k-points) on 4 vCPUs (AMD EPYC).", "PBEsol+U DFPT permittivity and Born charges with their ground state (10 atoms, 6×6×6 k-mesh, 6×6×6 k-mesh for the field's response in a reduced basis, 800-point k-mesh for the sum of the electric susceptibility, spin-polarised): 2.9 min on 16 vCPUs (AMD EPYC).", "phonopy, phonon spectrum and thermal properties from given force constants (10 atoms): 7 s on 4 vCPUs (Intel Xeon).", "phonopy, phonon density of states from given force constants (10 atoms): 5 s on 4 vCPUs (Intel Xeon).", "phonopy, phonon dispersion from given force constants (10 atoms): 2 s on 4 vCPUs (Intel Xeon).", "Together these used 6.9 vCPU-hours."]}}